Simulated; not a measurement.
{"formula": "CsBeF3", "space_group": "Pnma", "property": "infrared spectrum", "method": {"name": "r²SCAN, from the harmonic vibrations at Γ and the Born charges", "program": "dft", "known_error": "In our tests of r²SCAN on 200 measured infrared and Raman lines of 41 crystals, half of the frequencies were within 1.6% and nine in ten within 7%, soft ones worst, but no intensity was compared with a measurement."}, "notes": ["By symmetry, the optical modes are 9Ag + 6B1g + 9B2g + 6B3g, seen in Raman spectra alone; 8B1u + 5B2u + 8B3u, seen in infrared spectra alone; and 6Au, seen in neither.", "Only a few kinds of bond are examined in naming a mode's motion, so it may also stretch others.", "The lines are at their harmonic, transverse frequencies. Stability away from Γ wasn't calculated. Intensities are areas, averaged over directions and for a mole of the formula as it's written. A relative one has the largest as 100, and is null where symmetry forbids the line. Brackets give the direction of the field that is absorbed. Only the main shares of the kinetic energy are given.", "The remaining notes are on the crystal's structure and ground state.", "The gap of a halide in r²SCAN is typically 25 to 35% too narrow, by our tests."], "caution": "Some of these results are doubtful; see the notes after them.", "structure": {"cell": {"a": 4.823, "b": 6.047, "c": 12.523}, "sites": [["Cs", "4c", 0.2337, 0.25, 0.105], ["Be", "4c", 0.319, 0.25, 0.8203], ["F", "4c", 0.1409, 0.25, 0.7135], ["F", "8d", 0.2368, 0.5392, 0.382]], "relaxed_in": "r²SCAN", "starting_structure": "a calculated one from the Materials Cloud three-dimensional crystals database, as copied in the data set Massive Atomic Diversity"}, "values": {"infrared_active_lines": 21, "strongest_line_cm-1": 919, "its_intensity_km_per_mol": 503, "total_intensity_km_per_mol": 1610, "highest_polar_longitudinal_frequency_cm-1": 994, "lines": [{"frequency_cm-1": 9, "symmetry": "Au", "relative_intensity": null, "raman_active": false, "kinetic_energy": "Cs 68%, F 31%"}, {"frequency_cm-1": 27, "symmetry": "Ag", "relative_intensity": null, "raman_active": true, "kinetic_energy": "Cs 65%, F 30%"}, {"frequency_cm-1": 28, "symmetry": "B1g", "relative_intensity": null, "raman_active": true, "kinetic_energy": "F 50%, Cs 44%"}, {"frequency_cm-1": 48, "symmetry": "B2g", "relative_intensity": null, "raman_active": true, "kinetic_energy": "Cs 85%"}, {"frequency_cm-1": 49, "symmetry": "B2u (∥ b)", "relative_intensity": 0, "raman_active": false, "kinetic_energy": "F 95%"}, {"frequency_cm-1": 51, "symmetry": "B3g", "relative_intensity": null, "raman_active": true, "kinetic_energy": "Cs 72%, F 26%"}, {"frequency_cm-1": 53, "symmetry": "B3u (∥ a)", "relative_intensity": 0, "raman_active": false, "kinetic_energy": "Cs 85%"}, {"frequency_cm-1": 57, "symmetry": "B1u (∥ c)", "relative_intensity": 0, "raman_active": false, "kinetic_energy": "Cs 96%"}, {"frequency_cm-1": 58, "symmetry": "Ag", "relative_intensity": null, "raman_active": true, "kinetic_energy": "Cs 95%"}, {"frequency_cm-1": 63, "symmetry": "B2g", "relative_intensity": null, "raman_active": true, "kinetic_energy": "Cs 96%"}, {"frequency_cm-1": 67, "symmetry": "B1g", "relative_intensity": null, "raman_active": true, "kinetic_energy": "F 73%, Cs 27%"}, {"frequency_cm-1": 80, "symmetry": "B1u (∥ c)", "relative_intensity": 7, "raman_active": false, "kinetic_energy": "F 59%, Cs 33%"}, {"frequency_cm-1": 90, "symmetry": "B2g", "relative_intensity": null, "raman_active": true, "kinetic_energy": "F 73%, Cs 16%"}, {"frequency_cm-1": 93, "symmetry": "B3g", "relative_intensity": null, "raman_active": true, "kinetic_energy": "F 73%, Cs 26%"}, {"frequency_cm-1": 93, "symmetry": "Au", "relative_intensity": null, "raman_active": false, "kinetic_energy": "F 74%, Cs 25%"}, {"frequency_cm-1": 97, "symmetry": "Ag", "relative_intensity": null, "raman_active": true, "kinetic_energy": "F 65%, Cs 26%"}, {"frequency_cm-1": 102, "symmetry": "B1g", "relative_intensity": null, "raman_active": true, "kinetic_energy": "F 65%, Cs 29%"}, {"frequency_cm-1": 103, "symmetry": "B3u (∥ a)", "relative_intensity": 5, "raman_active": false, "kinetic_energy": "F 57%, Cs 33%"}, {"frequency_cm-1": 105, "symmetry": "B2u (∥ b)", "relative_intensity": 10, "raman_active": false, "kinetic_energy": "F 65%, Cs 29%"}, {"frequency_cm-1": 108, "symmetry": "Au", "relative_intensity": null, "raman_active": false, "kinetic_energy": "F 91%"}, {"frequency_cm-1": 108, "symmetry": "B3g", "relative_intensity": null, "raman_active": true, "kinetic_energy": "F 97%"}, {"frequency_cm-1": 130, "symmetry": "Ag", "relative_intensity": null, "raman_active": true, "kinetic_energy": "F 82%"}, {"frequency_cm-1": 141, "symmetry": "B3u (∥ a)", "relative_intensity": 4, "raman_active": false, "kinetic_energy": "F 83%"}, {"frequency_cm-1": 197, "symmetry": "B1u (∥ c)", "relative_intensity": 0, "raman_active": false, "kinetic_energy": "F 93%"}, {"frequency_cm-1": 197, "symmetry": "B2g", "relative_intensity": null, "raman_active": true, "kinetic_energy": "F 94%"}, {"frequency_cm-1": 201, "symmetry": "B2u (∥ b)", "relative_intensity": 0, "raman_active": false, "kinetic_energy": "F 100%"}, {"frequency_cm-1": 204, "symmetry": "B1g", "relative_intensity": null, "raman_active": true, "kinetic_energy": "F 100%"}, {"frequency_cm-1": 251, "symmetry": "Ag", "relative_intensity": null, "raman_active": true, "kinetic_energy": "F 99%"}, {"frequency_cm-1": 263, "symmetry": "B3u (∥ a)", "relative_intensity": 1, "raman_active": false, "kinetic_energy": "F 97%"}, {"frequency_cm-1": 278, "symmetry": "Au", "relative_intensity": null, "raman_active": false, "kinetic_energy": "F 99%"}, {"frequency_cm-1": 279, "symmetry": "B3g", "relative_intensity": null, "raman_active": true, "kinetic_energy": "F 99%"}, {"frequency_cm-1": 287, "symmetry": "B2g", "relative_intensity": null, "raman_active": true, "kinetic_energy": "F 98%"}, {"frequency_cm-1": 289, "symmetry": "B1u (∥ c)", "relative_intensity": 3, "raman_active": false, "kinetic_energy": "F 97%"}, {"frequency_cm-1": 302, "symmetry": "Au", "relative_intensity": null, "raman_active": false, "kinetic_energy": "F 86%"}, {"frequency_cm-1": 302, "symmetry": "B3g", "relative_intensity": null, "raman_active": true, "kinetic_energy": "F 86%"}, {"frequency_cm-1": 385, "symmetry": "B2u (∥ b)", "relative_intensity": 1, "raman_active": false, "kinetic_energy": "F 94%"}, {"frequency_cm-1": 385, "symmetry": "B1g", "relative_intensity": null, "raman_active": true, "kinetic_energy": "F 94%"}, {"frequency_cm-1": 409, "symmetry": "B2g", "relative_intensity": null, "raman_active": true, "kinetic_energy": "F 93%"}, {"frequency_cm-1": 410, "symmetry": "B1u (∥ c)", "relative_intensity": 2, "raman_active": false, "kinetic_energy": "F 92%"}, {"frequency_cm-1": 423, "symmetry": "Ag", "relative_intensity": null, "raman_active": true, "kinetic_energy": "F 76%, Be 24%"}, {"frequency_cm-1": 424, "symmetry": "B3u (∥ a)", "relative_intensity": 15, "raman_active": false, "kinetic_energy": "F 76%, Be 24%"}, {"frequency_cm-1": 451, "symmetry": "Ag", "relative_intensity": null, "raman_active": true, "kinetic_energy": "F 84%, Be 16%"}, {"frequency_cm-1": 456, "symmetry": "B3u (∥ a)", "relative_intensity": 1, "raman_active": false, "kinetic_energy": "F 85%, Be 15%"}, {"frequency_cm-1": 605, "symmetry": "B2g", "relative_intensity": null, "raman_active": true, "kinetic_energy": "F 97%"}, {"frequency_cm-1": 605, "symmetry": "B1u (∥ c)", "relative_intensity": 0, "raman_active": false, "kinetic_energy": "F 97%"}, {"frequency_cm-1": 622, "symmetry": "Ag", "relative_intensity": null, "raman_active": true, "kinetic_energy": "Be 61%, F 39%", "motion": "stretches Be–F"}, {"frequency_cm-1": 623, "symmetry": "B3u (∥ a)", "relative_intensity": 77, "raman_active": false, "kinetic_energy": "Be 61%, F 39%", "motion": "stretches Be–F"}, {"frequency_cm-1": 728, "symmetry": "B2g", "relative_intensity": null, "raman_active": true, "kinetic_energy": "Be 91%", "motion": "stretches Be–F"}, {"frequency_cm-1": 729, "symmetry": "B1u (∥ c)", "relative_intensity": 1, "raman_active": false, "kinetic_energy": "Be 90%", "motion": "stretches Be–F"}, {"frequency_cm-1": 800, "symmetry": "B1u (∥ c)", "relative_intensity": 89, "raman_active": false, "kinetic_energy": "Be 80%, F 20%", "motion": "stretches Be–F"}, {"frequency_cm-1": 850, "symmetry": "Ag", "relative_intensity": null, "raman_active": true, "kinetic_energy": "Be 78%, F 22%", "motion": "stretches Be–F"}, {"frequency_cm-1": 853, "symmetry": "B3u (∥ a)", "relative_intensity": 4, "raman_active": false, "kinetic_energy": "Be 78%, F 22%", "motion": "stretches Be–F"}, {"frequency_cm-1": 871, "symmetry": "B2g", "relative_intensity": null, "raman_active": true, "kinetic_energy": "Be 79%, F 21%", "motion": "stretches Be–F"}, {"frequency_cm-1": 907, "symmetry": "Au", "relative_intensity": null, "raman_active": false, "kinetic_energy": "Be 81%, F 19%", "motion": "stretches Be–F"}, {"frequency_cm-1": 912, "symmetry": "B3g", "relative_intensity": null, "raman_active": true, "kinetic_energy": "Be 81%, F 19%", "motion": "stretches Be–F"}, {"frequency_cm-1": 919, "symmetry": "B2u (∥ b)", "relative_intensity": 100, "raman_active": false, "kinetic_energy": "Be 82%, F 18%", "motion": "stretches Be–F"}, {"frequency_cm-1": 925, "symmetry": "B1g", "relative_intensity": null, "raman_active": true, "kinetic_energy": "Be 82%, F 18%", "motion": "stretches Be–F"}]}, "ground_state": {"method": "r²SCAN", "program": "dft", "energy_above_hull_meV_per_atom": 0, "magnetic_order": "none"}, "notes_on_the_results": {"notes": ["The second strongest line, at 800 cm⁻¹, is 89% as strong as the strongest, so a small error could make them change places.", "The Born charges, as means over directions and each element's atoms, are 1.30 for Cs, 1.80 for Be and −1.03 for F. A line's dipole needn't follow from the mean Born charges, since their principal values run from −1.49 to −0.75 for F.", "The lowest vibration at Γ, at 9 cm⁻¹, is too near zero to tell whether the crystal would distort.", "The remaining notes are on the crystal's structure and ground state.", "The crystal's relaxation began in space group P2_12_12_1 with 20 atoms in the primitive cell, and ended within 0.03 Å of the higher symmetry of space group Pnma."]}, "run_times": {"this_property": ["r²SCAN DFPT Γ-point phonons, permittivity and Born charges with their ground state (20 atoms, 24 k-points, further k-points of its own for the field's response): 32 s on 16 vCPUs (AMD EPYC)."]}}